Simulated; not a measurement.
{"step": "Sc(cyclo[CCHCHCHCH])(Cp)* → Sc(Cp)* + cyclo[CCHCHCHCH]*", "abbreviations": {"Cp": "cyclopentadienyl, C5H5"}, "face": "ScSi(010)", "about": "Part of a network of reactions for the thermal atomic layer deposition of ScSi on itself. The slab was cut from the crystal at rev-vdW-DF2's lattice (a = 3.975, b = 9.870, c = 3.658 Å), and is 7.6 Å thick, with its lowest 50% of atoms held and Sc and Si outermost. In rev-vdW-DF2 it had the lowest surface energy of 26 endings of 9 low-index faces that aren't polar, each in its smallest cell, at chemical potentials midway between those of the film's equilibria with its two neighbouring solids. In rev-vdW-DF2's tests of this slab with Cl, CO and an adatom, a finer k-mesh than the energies' moved an energy of adsorption by up to 0.01 eV (0.6%), a wider cell (where the site was the same) by 0.007 eV (0.3%), and more held layers by 0.02 eV (1.1%), where the percentages are of those energies' mean size. Its low work function can bring the program's warning of density in the vacuum, but 7.5 Å more vacuum moved the energies of HN(CH₃)₂, CH₃ and Br by at most 0.001 eV (0.1% of their binding).", "method": "Plane-wave PAW DFT in our DFT code. rev-vdW-DF2 made the structures and vibrations, from starts that learned potentials proposed, and r²SCAN+rVV10, optB88-vdW and RPBE are single points on those structures. optB88-vdW is close kin to rev-vdW-DF2, so their agreement shows little, and RPBE has no dispersion, so it binds large fragments too weakly. A star marks what is adsorbed. Each fragment is alone in its cell on a clean face, where a film that grows is crowded and rough. Energies are electronic, with no zero-point energy unless they say so. The slab is Sc44Si44, with its lowest 44 atoms held, in a cell of 1.60 nm² by 25 Å, with a dipole correction. Its k-mesh is 2×2 shifted for structures and 2×2 shifted for energies, which are extrapolated from a Gaussian smearing of 0.2 eV. Each energy had a search for lower electronic states. rev-vdW-DF2's also tested for a magnet, and the other methods have spin only where it found one. Wavenumbers are with the slab held still, so by the reduced mass the stretch of a bond to one of its atoms is too low, by up to about half where that atom is much the lighter. Reactants and products are each at their lowest found, and apart, from runs that aren't among those timed here. Atoms count as bonded within 1.22 times the sum of their covalent radii plus 0.1 Å, and hollows of different stacking aren't told apart.", "search": "The learned potential PET-MAD began 32 scans, and refined the lowest, which it also tried at 24 other places. Another learned potential climbed from 32 copies of the lowest tops. DFT tried 1 of the lowest paths, and a lower one may exist. Moves between sites and conformers are taken to be faster than the step. One calculator jumped between all these structures, which is the likely cause of any warning on its trajectory's energy.", "known_errors": ["Against 15 barriers of small molecules on Ru, Rh, Ir and NiAl, derived from measurements (three are those of functionals that match molecular beams, one of them RPBE), the mean absolute error was 0.41 eV (46% of the mean size) in rev-vdW-DF2, 0.50 (55%) in r²SCAN+rVV10, 0.35 (39%) in optB88-vdW and 0.16 (18%) in RPBE. On average rev-vdW-DF2 put the 7 from the gas 0.56 eV (77%) too low, the 5 splittings on the surface 0.29 eV (31%) too low and the 3 recombinations 0.28 eV (22%) too high. In rev-vdW-DF2, 29 differences between them of over 0.2 eV (0.87 on average) were 58% off, and 86% had the right sign. So rev-vdW-DF2 missed our pass mark (0.2 eV and 25%, with differences under 50% off and 85% right in sign). RPBE met it. Trends between faces are barely tested. No measured case had a halogen, a precursor or a large ligand, or was on Mo or a silicide.", "In all 26 whole reactions that were checked against tabulated enthalpies (of metal halides, carbonyls and RuO₄), all four methods put the way from the gaseous precursor to the film too far uphill, by a mean 1.6 to 1.9 eV a molecule (47% to 57% of the mean size). Their spread doesn't show this error, and how it's shared among the steps is unknown.", "A random 162 steps were searched again on PET-MAD alone, about three times as hard and from another seed. In rev-vdW-DF2 its top was over 0.1 eV lower (about 14% of a typical barrier) in 24, and that much higher in 11. Only 10 of the lower ones were converged saddles that lead to the products, and those were at most 0.5 eV lower.", "As a test of the program alone, VASP made r²SCAN+rVV10 single points on the same structures for 1099 steps of smaller fragments without spin. Its barriers differed from our DFT code's by a mean 0.004 eV (0.6% of their mean size), and by at most 0.03."], "outcome": "On the lowest proposed path DFT found no saddle, and its products relaxed straight back to the reactants. The path may rise further, so the barrier is a lower bound for it. The top is no stationary point: DFT relaxed it with its reacting coordinates held where PET-MAD's path was highest, and with springs on any other bond within the adsorbate that was about to part.", "top_above_the_reactants_eV": {"rev-vdW-DF2": 2.23, "r²SCAN+rVV10": 2.47, "optB88-vdW": 2.23, "RPBE": 2.28, "range": "0.24 eV, 10% of their mean size (0.24 eV without RPBE)"}, "reaction_energy_eV": {"rev-vdW-DF2": 1.59, "r²SCAN+rVV10": 1.58, "optB88-vdW": 1.52, "RPBE": 1.25, "range": "0.34 eV, 23% of their mean size (0.07 eV without RPBE)", "signs": "agree"}, "rates": {"about": "By transition-state theory, at kT/h over the highest in free energy of the top and the two sides, with no tunnelling, diffusion or count of equivalent paths. Where two fragments meet, a constant is per site, and is to be multiplied by both coverages. The adsorbate's atoms vibrate harmonically on a rigid slab, with imaginary modes and those under 50 cm⁻¹ raised to that, which understates the entropy of what is loosely bound.", "°C": [200, 300, 400], "forward": {"rev-vdW-DF2_zero_point_change_to_the_top_eV": -0.12, "rev-vdW-DF2_prefactor_over_the_top_at_300_°C_per_s": "4.0e+13", "log10_rate_constant_per_s": {"rev-vdW-DF2": [-8.9, -4.9, -2.1], "r²SCAN+rVV10": [-11.5, -7.1, -3.9], "optB88-vdW": [-8.9, -4.9, -2.1], "RPBE": [-9.5, -5.4, -2.5], "range": [2.6, 2.2, 1.8], "range_without_RPBE": [2.6, 2.2, 1.8]}}, "backward": {"rev-vdW-DF2_zero_point_change_to_the_top_eV": -0.12, "rev-vdW-DF2_prefactor_over_the_top_at_300_°C_per_s": "8.8e+12", "log10_rate_constant_per_s": {"rev-vdW-DF2": [7.4, 8.4, 9.2], "r²SCAN+rVV10": [4.6, 6.1, 7.2], "optB88-vdW": [6.7, 7.9, 8.7], "RPBE": [3.3, 5.0, 6.3], "range": [4.1, 3.4, 2.9], "range_without_RPBE": [2.8, 2.3, 2.0]}}}, "in_rev-vdW-DF2": {"apart": {"Sc(cyclo[CCHCHCHCH])(Cp)*": "Sc to 4 Sc and 1 Si; C to 1 Sc (×4); H to 1 Sc (×4); C to 2 Sc", "Sc(Cp)*": "Sc to 4 Sc and 1 Si; C to 1 Sc (×2); H to 1 Sc (×2)", "cyclo[CCHCHCHCH]*": "C to 2 Sc; C to 1 Sc (×4)"}, "along_the_path": {"before": {"eV_against_the_top_on_the_structures_mesh": -0.17, "parting_Sc1–C12_Å": 2.66, "bonded": "Sc to 2 Sc and 1 Si; C to 1 Sc and 1 Si; C to 1 Sc (×2); C to 2 Sc and 1 Si; H to 1 Sc"}, "top": {"eV_against_the_top_on_the_structures_mesh": 0.0, "parting_Sc1–C12_Å": 3.42, "bonded": "Sc to 4 Sc and 1 Si; C to 1 Sc (×4); C to 1 Sc and 1 Si; C to 2 Sc and 1 Si; H to 1 Sc"}}, "at_the_top": {"bonds_to_the_slab_Å": {"Sc1–Si(s)": [2.57], "Sc1–Sc(s)": [3.28, 3.37, 3.43, 3.47], "C2–Sc(s)": [2.76], "C10–Sc(s)": [2.78], "C12–Si(s)": [2.19], "C12–Sc(s)": [2.34], "C13–Sc(s)": [2.45], "C17–Sc(s)": [2.46], "C19–Si(s)": [2.37], "C19–Sc(s)": [2.55, 2.73], "H20–Sc(s)": [2.12]}, "own_bonds_Å": {"Sc1–C2": 2.42, "Sc1–C4": 2.45, "C2–C4": 1.43, "Sc1–C6": 2.46, "C4–C6": 1.42, "Sc1–C8": 2.44, "C6–C8": 1.42, "Sc1–C10": 2.42, "C2–C10": 1.45, "C8–C10": 1.43, "C12–C13": 1.47, "C13–C15": 1.4, "C15–C17": 1.42, "C12–C19": 1.52, "C17–C19": 1.46, "C19–H20": 1.15}, "bader_charge_e": -1.4, "bader_charges_e": {"Sc1": 1.25, "C2": -0.27, "C4": -0.16, "C6": -0.15, "C8": -0.16, "C10": -0.27, "C12": -0.73, "C13": -0.23, "C15": -0.09, "C17": -0.24, "C19": -0.37}, "work_function_eV": {"clean": 2.94, "with_it": 2.99}, "d_band_centre_of_the_bonded_atoms_when_clean_eV": 1.38, "largest_move_of_a_slab_atom_Å": 0.21, "wavenumbers_cm-1": "42i 49 59 89 99 107 111 147 159 174 198 245 249 254 335 547 573 582 586 615 688 746 751 753 777 791 813 824 835 843 867 870 909 930 977 1019 1020 1027 1041 1046 1075 1083 1174 1197 1260 1297 1347 1351 1377 1381 1391 2357 2882 2895 3024 3044 3093 3112 3126 3135", "structure_Å": "Sc1 0.00 0.00 2.10; C2 -0.74 2.24 2.65; H3 -0.72 3.24 2.19; C4 0.08 1.82 3.74; H5 1.04 2.26 4.01; C6 -0.54 0.72 4.39; H7 -0.14 0.17 5.23; C8 -1.77 0.45 3.73; H9 -2.48 -0.33 3.98; C10 -1.91 1.38 2.65; H11 -2.87 1.66 2.18; C12 2.44 -2.31 1.46; C13 3.58 -2.91 2.16; H14 4.51 -2.38 2.38; C15 3.26 -4.19 2.64; H16 3.94 -4.85 3.19; C17 1.91 -4.50 2.33; H18 1.33 -5.29 2.82; C19 1.35 -3.37 1.60; H20 0.30 -3.04 1.92; Si(s) -0.14 0.12 -0.46; Sc(s) 0.16 2.78 0.10; Sc(s) 2.52 -0.44 0.05; Sc(s) -2.75 0.68 0.09; Sc(s) -0.48 -2.59 0.00; Si(s) 2.14 -3.01 -0.60; Sc(s) 4.72 -3.56 0.10; Sc(s) 1.81 -5.63 0.14"}}, "notes": ["Whatever has over nine atoms other than H is in a wider cell than the rest. Each energy is taken against its own cell's clean slab."], "run_times": ["a search for a fragment's poses with the learned potential PET-MAD (108 atoms): 1,207 s on 16 vCPUs (AMD EPYC).", "a search for a step's saddles with the learned potential PET-MAD (108 atoms): 2,792 s on 16 vCPUs (AMD EPYC).", "rev-vdW-DF2 search for a saddle and its ends in our DFT code, with the learned potential PET-MAD choosing the steps, 2 runs (108 atoms): 961 to 1,709 s each on 16 vCPUs (AMD EPYC, Intel Xeon).", "rev-vdW-DF2 relaxation of a slab in our DFT code (88 atoms): 95 s on 16 vCPUs (Intel Xeon).", "rev-vdW-DF2 single point on a slab in our DFT code, with a search for lower electronic states, 3 runs (88 to 108 atoms): 84 to 563 s each on 16 vCPUs (AMD EPYC, Intel Xeon).", "r²SCAN+rVV10 single point on a slab in our DFT code, with a search for lower electronic states, 2 runs (88 to 108 atoms): 126 to 136 s each on 16 vCPUs (AMD EPYC).", "optB88-vdW single point on a slab in our DFT code, with a search for lower electronic states, 2 runs (88 to 108 atoms): 48 to 63 s each on 16 vCPUs (AMD EPYC, Intel Xeon).", "RPBE single point on a slab in our DFT code, with a search for lower electronic states, 2 runs (88 to 108 atoms): 42 to 98 s each on 16 vCPUs (AMD EPYC, Intel Xeon).", "searches for saddles and their ends with a learned potential, and not DFT (108 atoms): 28 s on one shared H100.", "rev-vdW-DF2 force constants of an adsorbate by finite differences in our DFT code, 4 runs (108 atoms): 625 to 1,275 s each on 16 vCPUs (AMD EPYC, Intel Xeon)."]}